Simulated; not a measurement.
{"formula": "Ca2Pt3Sn5", "space_group": "Cmc2_1", "property": "plasma frequency and Fermi velocity", "method": {"name": "r²SCAN", "program": "The DFT code and BoltzTraP2 26.3.1", "known_error": "In our tests on 28 metals, its plasma frequencies missed the measured ones by 13% in the median and were mostly too high, most of all in the magnets Fe and FeSn, at 1.7 and 2.6 times the measured."}, "notes": ["BoltzTraP2 interpolated the bands from 1610 irreducible k-points. The sums over the Fermi surface are at 300 K, without spin–orbit coupling. The plasma frequency is Drude's, unscreened. All electrons are taken to have one mean free path λ, which isn't calculated. Correlations that make electrons heavier are left out."], "values": {"plasma_frequency_eV": 3.3, "rms_fermi_velocity_1e5_m_per_s": 5.99, "resistivity_times_mean_free_path_1e-16_ohm_m2": 28.3, "lowest_plasma_frequency_eV": 1.85, "highest_plasma_frequency_eV": 4.74, "resistivity_times_mean_free_path_along_best_axis_1e-16_ohm_m2": 14.3, "resistivity_times_mean_free_path_along_worst_axis_1e-16_ohm_m2": 83.4}, "structure": {"cell": {"a": 4.476, "b": 26.615, "c": 7.395}, "sites": [["Ca", "4a", 0, 0.0232, 0], ["Ca", "4a", 0, 0.3273, 0.0295], ["Pt", "4a", 0, 0.1067, 0.744], ["Pt", "4a", 0, 0.2778, 0.5325], ["Pt", "4a", 0, 0.4492, 0.7842], ["Sn", "4a", 0, 0.0972, 0.3771], ["Sn", "4a", 0, 0.2053, 0.8197], ["Sn", "4a", 0, 0.2087, 0.2454], ["Sn", "4a", 0, 0.3816, 0.4919], ["Sn", "4a", 0, 0.4526, 0.1625]], "relaxed_in": "r²SCAN", "starting_structure": "a calculated one from the Alexandria database"}, "ground_state": {"method": "r²SCAN", "program": "dft", "energy_above_hull_meV_per_atom": 0, "magnetic_order": "none"}, "notes_on_the_results": {"notes": ["The plasma frequency is 4.74 eV along a, 2.62 along c and 1.85 along b, with a root mean square of 3.30. On their own k-mesh, these sums have 0.26 states per eV and atom at the Fermi level.", "The resistivity times λ is 14.3 × 10⁻¹⁶ Ω m² along a, 41.9 along c and 83.4 along b, with a harmonic mean of 28.3."]}, "run_times": {"this_property": ["r²SCAN single point with band energies, 10 runs (20 atoms, 120 k-points): from 43 s (bands at 51 k-points) to 5.8 min (bands at 651 k-points) on 16 vCPUs (Intel Xeon), summing to 31 min.", "BoltzTraP2, band interpolation and Boltzmann transport, 5 runs (20 atoms, 8 bands): from 3 s (51 irreducible k-points) to 14 s (1,610 irreducible k-points) on 4 vCPUs (AMD EPYC), summing to 28 s.", "Together these used 8.2 vCPU-hours."]}}